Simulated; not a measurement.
{"formula": "CsH2PO3", "space_group": "P2_1/c", "property": "Bader charges", "method": {"name": "r²SCAN, with Bader's analysis of the density", "program": "our DFT code", "known_error": "In our tests on over 100 crystals, our DFT code's and VASP's mean charges of an element differed by 0.01 e in the median, and by about 0.3 e at most, in perchlorates, where our DFT code's match a calculation with all the electrons."}, "notes": ["Sites are numbered by element in the order of the structure's list, and are given only where an element's atoms differ by 0.05 e or more.", "A Bader charge is not an oxidation state: in a salt it's usually smaller, and in an alloy it also counts how the atoms share the space.", "Our own script averages the atoms' charges, and gives any maximum of the density on a bond between two like atoms of a non-metal or metalloid to those atoms.", "The remaining notes are on the crystal's structure and ground state.", "The gap in r²SCAN is typically 20 to 30% too narrow, by our tests."], "structure": {"cell": {"a": 7.912, "b": 8.973, "c": 13.203, "beta": 104.82}, "sites": [["Cs", "4e", 0.0594, 0.0176, 0.2307], ["Cs", "4e", 0.401, 0.2468, 0.4878], ["H", "4e", 0.1918, 0.5938, 0.0219], ["H", "4e", 0.2305, 0.148, 0.6839], ["H", "4e", 0.2659, 0.6033, 0.5562], ["H", "4e", 0.3703, 0.6272, 0.2473], ["P", "4e", 0.0718, 0.7131, 0.0067], ["P", "4e", 0.4659, 0.0065, 0.7515], ["O", "4e", 0.0048, 0.7297, 0.1023], ["O", "4e", 0.0587, 0.1905, 0.5973], ["O", "4e", 0.1874, 0.6469, 0.491], ["O", "4e", 0.323, 0.1325, 0.7506], ["O", "4e", 0.4078, 0.5143, 0.6416], ["O", "4e", 0.4623, 0.5148, 0.8428]], "relaxed_in": "r²SCAN", "starting_structure": "a measured one from the Crystallography Open Database"}, "values": {"mean_charges_e": {"Cs": 0.91, "H": 0.03, "P": 3.65, "O": -1.54}, "charges_of_unlike_sites_e": {"H1": -0.6, "H2": 0.67, "H3": 0.66, "H4": -0.6, "O1": -1.57, "O2": -1.57, "O3": -1.49, "O4": -1.49, "O5": -1.57, "O6": -1.57}, "mean_basin_volumes_Å3": {"Cs": 36.9, "H": 6.5, "P": 3.9, "O": 19.3}}, "ground_state": {"method": "r²SCAN", "program": "our DFT code", "energy_above_hull_meV_per_atom": 8, "magnetic_order": "none"}, "run_times": {"this_property": ["Our DFT code, r²SCAN single point with Bader charges (56 atoms, 60 k-points): 41 s on 16 vCPUs (AMD EPYC)."]}}